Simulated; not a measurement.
{"formula": "Sr5V3O12F", "space_group": "P6_3/m", "property": "point defect", "of": {"defect": "V vacancy"}, "method": {"name": "r²SCAN supercell at one k-point, searched from several starting structures in PBEsol, corrected for its size, and set against HSE06's band edges", "program": "VASP 6.6.1, with our DFT code for the band edges and the permittivity, and pydefect 0.10.1 for the correction"}, "notes": ["Charges from +3 to −5 were calculated, in a supercell of 84 atoms whose images lie 10.0 Å apart. There, at one mean-value k-point, away from Γ, VASP relaxed 64 defect structures with PBEsol, and then, with r²SCAN, the best at each charge that the defect held. A relaxation stops, often at its first step in the second functional, once it is predicted to gain under 4 meV more in the first or 8 meV in the second, and that gain is counted. One that runs out of steps may have up to 50 meV left. The size correction (after Kumagai and Oba) uses a static permittivity of 8.3 to 10.6 by axis.", "Each charge's spin was chosen at a k-point that splits degenerate levels, and in PBEsol unless another came close there, so a higher one may be the true one. Only the nearest neighbours are listed, so longer bonds may be left out.", "The remaining notes are on the crystal's structure and ground state.", "In our tests on thirteen oxides of pentavalent V, the gap in r²SCAN was from 13% narrower than the measured one to 30% wider, and more often wider."], "caution": "Some of these results are doubtful; see the notes after them.", "structure": {"cell": {"a": 10.008, "c": 7.43}, "sites": [["Sr", "4f", "1/3", "2/3", 0.0011], ["Sr", "6h", 0.0097, 0.2494, 0.25], ["V", "6h", 0.3991, 0.3678, 0.25], ["O", "6h", 0.1656, 0.6825, 0.25], ["O", "6h", 0.5297, 0.1268, 0.25], ["O", "12i", 0.0918, 0.3411, 0.5675], ["F", "2a", 0, 0, 0.25]], "relaxed_in": "r²SCAN", "starting_structure": "a calculated one from the Materials Project"}, "values": {"stable_charges": null, "transition_levels": null, "formation_energy_with_fermi_level_at_valence_band_top_eV": null, "formation_energy_with_fermi_level_in_mid_gap_eV": null}, "ground_state": {"method": "r²SCAN", "program": "our DFT code", "energy_above_hull_meV_per_atom": 0, "magnetic_order": "none"}, "notes_on_the_results": {"notes": ["The band edges are HSE06's, by our DFT code, 5.7 eV apart. Aligned by the mean electrostatic potential, HSE06's valence-band top lies 0.70 eV below r²SCAN's, and its conduction-band bottom 0.58 eV above r²SCAN's, whose gap is 4.38 eV with the supercell's settings. Unless it is said below, a deep level stays put while those edges move, so its depth changes by that edge's shift.", "The defect's levels aren't settled, since at a charge of +3, −1 and −3 a run didn't finish or didn't settle.", "The study goes on without counting those runs of the defect, so none of the numbers below is settled. As the Fermi level rises through the gap, the defect's charge goes from +2 to +1, then 0, then −1, then −2, then −3, then −4, then −5. (+2/+1) lies 1.66 eV above the valence-band top and 4.00 eV below the conduction-band bottom. (+1/0) lies 2.92 eV above the valence-band top and 2.74 eV below the conduction-band bottom. (0/−1) lies 3.81 eV above the valence-band top and 1.85 eV below the conduction-band bottom. (−1/−2) lies 4.47 eV above the valence-band top and 1.19 eV below the conduction-band bottom. (−2/−3) lies 4.55 eV above the valence-band top and 1.11 eV below the conduction-band bottom. (−3/−4) lies 4.71 eV above the valence-band top and 0.95 eV below the conduction-band bottom. (−4/−5) lies 5.13 eV above the valence-band top and 0.53 eV below the conduction-band bottom.", "At a charge of −5, its 4 nearest O (at first 1.71 Å away) move by 0.4 to 0.6 Å outwards. At a charge of −4, with one unpaired electron and 62% of the atoms' spin on one O, its 4 nearest O (at first 1.71 Å away) move by 0.2 to 0.6 Å outwards. At a charge of −3, its 4 nearest O (at first 1.71 Å away) move by up to 0.5 Å outwards and 0.2 Å inwards, and two O have formed a bond of 1.47 Å. At a charge of −2, with one unpaired electron and 95% of the atoms' spin on three O, one O atom nearby moves 2.2 Å, into the empty site, and then has 1 O at 1.39 Å. At a charge of −1, one O atom nearby moves 2.1 Å, and then has 1 O at 1.49 Å, while one other O atom moves 2.1 Å, and 4 atoms have between them formed 2 O–O bonds of 1.48 Å.", "Formation energy, not settled: 3.85 eV with the Fermi level in mid-gap (−0.64 eV at the valence-band top and −1.69 eV at the conduction-band bottom), under the conditions of growth that favour the defect most, with a chemical potential, counted from the element at 0 K, of −8.80 eV for V, in equilibrium with O₂ gas at 1000 K and 1 bar, solid SrF₂ from the Materials Project and solid SrO from the Materials Project. Under the conditions that favour it least, it costs 8.53 eV more. Where the energy is below zero, the defect would form until it had moved the Fermi level.", "At a charge of 0 the defect can capture a hole from the valence-band top, which frees 2.92 eV. Its luminescence isn't settled, since its levels aren't, so these numbers are only for information. The atoms then move, by 5.4 amu^½ Å in mass-weighted distance, and give 1.49 eV to phonons, so the emission peaks at 1.43 eV. Of that relaxation, 0.33 eV is the correction for the cell's size, mostly for the ions' polarisation beyond it. The motion and its forces are only those within the cell. By the forces that set off that motion, the phonons' mean energy is 54 meV, and so the Huang–Rhys factor is 27. That makes the band 0.67 eV wide at half its height in the cold, and 0.76 eV at 300 K. The two states' parabolas cross 0.35 eV up, which is the classical barrier to capture without light. Any error in HSE06's gap passes into these energies.", "At a charge of +3, +1, −1, −2 and −3 at least one starting structure didn't settle, or rearranged the whole cell, and is left out. At a charge of −3 or above, the vacancy's holes can bond the anions around it in many ways. So further starting structures brought those anions together, or moved one towards the empty site. The most promising new structures, if any, were also relaxed in r²SCAN, and count where it finds them clearly lower. A still lower one isn't ruled out. The spin isn't settled, since with two unpaired electrons the charge of −3 lies only about 0.01 eV higher than with none. At a charge of −5 the correction for the cell's size is 4.6 eV. It takes the charge as a point, and hasn't been tested here at so high a charge, so what rests on that state is less sure than usual."], "on_the_method": {"known_error": "This sort of defect wasn't checked systematically, but donors' levels deeper than 0.1 eV were 0.4 eV from measured ones on average, and anion vacancies' 0.6 eV; formation energies were 0.5 eV off for Schottky and Frenkel pairs, nearly all in halides, and a like calculation of neutral oxygen vacancies was 0.8 eV off."}}, "run_times": {"this_property": ["Our DFT code, r²SCAN single point (42 atoms, 3×3×3 k-mesh): 19 s on 4 vCPUs (AMD EPYC).", "Our DFT code, HSE06 single point with band energies (42 atoms, 12 k-points, bands at 6 k-points): 4.7 min on 16 vCPUs (AMD EPYC).", "Our DFT code, r²SCAN single point with band energies (42 atoms, 36 k-points, bands at 4 k-points): 13 s on 16 vCPUs (AMD EPYC).", "Our DFT code, r²SCAN DFPT Γ-point phonons, permittivity and Born charges with their ground state (42 atoms, 3×3×3 k-mesh, further k-points of its own for the field's response): 3.0 min on 16 vCPUs (AMD EPYC).", "pydefect, finite-size charge corrections, 59 runs: 2 to 5 s each on 4 vCPUs, summing to 2.7 min.", "Its runs, timed or not, include those on the perfect crystal, and any on an element, but not those behind its hull of competing phases."]}}